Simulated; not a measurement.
{"formula": "VCr2C", "space_group": "Cmcm", "property": "dilute substitutional solute", "of": {"solute": "Al"}, "method": {"name": "r²SCAN supercell, relaxed in a fixed cell and corrected for its strain", "program": "dft", "known_error": "In pure non-magnetic metals, plain r²SCAN missed 22 measured heats of solution by 0.13 eV on average and up to 0.5, 32 changes of volume by 0.6 Å³ and up to 3.8, with transition metals' the worst, and 18 bindings with a vacancy by 0.07 eV and up to 0.2, and all three heats at saturation were 0.3 to 0.7 eV too high; no compound was checked."}, "notes": ["One atom of Al took the place of one of V or Cr or C in a supercell of 96 atoms that repeats every 10.6 Å, and the atoms were relaxed in the fixed cell. Each of three unlike sites was calculated.", "The remaining notes are on the crystal's structure and ground state.", "r²SCAN puts the magnetic metals Cr, Fe and Co too low in energy beside many of their compounds, so one that has been made can seem unstable, most of all where that element is among its competing phases."], "structure": {"cell": {"a": 2.883, "b": 8.332, "c": 6.569}, "sites": [["V", "4c", 0, 0.0552, 0.25], ["Cr", "8f", 0, 0.3499, 0.0568], ["C", "4c", 0, 0.7604, 0.25]], "relaxed_in": "r²SCAN", "starting_structure": "a calculated one from the Alexandria database"}, "values": {"replaces": "V", "heat_of_solution_from_its_element_eV": -0.43, "chemical_potential_of_the_replaced_atom_for_that_heat_from_its_element_eV": -1.2, "heat_of_solution_at_saturation_eV": 0.16, "change_of_volume_Å3_per_solute_atom": 1.1}, "ground_state": {"method": "r²SCAN", "program": "dft", "energy_above_hull_meV_per_atom": 199, "magnetic_order": "none"}, "notes_on_the_results": {"notes": ["Its heat of solution on V is −0.43 eV, counted from fcc Al (space group Fm-3m), so dissolving it gives off heat. By these energies the host lies above a mixture of other phases, and so can't grow in equilibrium. The conditions that those would set stand in for its growth, with a chemical potential, counted from the element at 0 K, of −1.20 eV for V. The heat would be 0.29 eV on Cr and 3.12 eV on C. At saturation the heat on V is 0.16 eV, with chemical potentials, counted from the elements at 0 K, of −0.60 eV for Al and −1.20 eV for V, in equilibrium with elemental Cr, solid Cr₃C₂ from the Materials Project, solid V₆C₅ from the Materials Project and solid VCr₂AlC₂ from our own calculations. That heat depends on how stable solid VCr₂AlC₂ really is, for which only a predicted structure was used. The higher the heat at saturation, the less dissolves. The host lies 199 meV per atom above its competing phases of other formulas, and is taken as level with them for the chemical potentials, which is a convention: setting them by the host and some of those phases could move a heat by many times that much. Such a host may gain by merely losing an atom of V, so this heat doesn't show that the Al is bound in the empty site.", "With the Al on V, relaxing moves the nearest atoms: 3 C by 0.08 Å outwards on average; 8 Cr by 0.01 Å outwards. The Al ends 0.04 Å off the site, and as nearest neighbours has 3 C at 2.28 to 2.59 Å and 8 Cr at 2.60 Å. By the cell's stress and the host's bulk modulus, each atom of Al would swell the crystal by 1.1 Å³, or 11% of a mean atom's volume. This state has no moments, and no run started with one on the solute.", "On Cr the Al would change the volume by +1.7 Å³, and has 3 C at 2.13 to 2.29 Å and 4 Cr at 2.42 to 2.53 Å. On C it would change the volume by +11.5 Å³, and has 6 Cr at 2.26 to 2.35 Å and 3 V at 2.42 to 2.55 Å.", "No site between the atoms was calculated. Each cell was relaxed again after the Al had been pushed 0.3 Å off its place, so that no symmetry could hold it. That gained no more than 0.02 eV. A lower form may still have been missed. Zero-point motion and the entropy of vibrations are left out."]}, "run_times": {"this_property": ["Choice of a supercell: 2 s on 16 vCPUs (Intel Xeon).", "r²SCAN single point, 9 runs: from 28 s (8 atoms, 2,304 k-points) to 4.9 min (96 atoms, 192 k-points) on 16 vCPUs, summing to 21 min.", "r²SCAN relaxation in a fixed cell, 9 runs (96 atoms, 16 k-points): from 36 s (5 steps) to 3.8 min (6 steps) on 16 vCPUs, summing to 13 min.", "Together these used 8.9 vCPU-hours.", "Its runs, timed or not, include those on the perfect crystal, but not any shared ones behind its elements' energies and its competing phases."]}}